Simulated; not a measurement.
{"formula": "AgScS2", "space_group": "P-3m1", "property": "point defect", "of": {"defect": "Zr on Sc's site"}, "method": {"name": "DD-RSH-CAM supercell at one k-point, with the atoms held where r²SCAN left them after a search in PBEsol, and corrected for its size", "program": "VASP 6.6.1, with our DFT code for the band gap and the permittivities, our DFT code for the step to the valence-band top, and pydefect 0.10.1 for the correction", "known_error": "Seventeen donors' levels were 0.19 eV from measured ones on average, but the six deeper than 0.1 eV were 0.4 off and the worst 1.7. Any check of this hybrid's levels against measurement, here or in the notes, used r²SCAN's step from the supercell's highest filled level to the valence-band top. None was repeated with the hybrid's own step, which is used here. That step is calculated in our DFT code, and is taken to be the same in VASP."}, "notes": ["Charges from +1 to −3 were calculated, in a supercell of 48 atoms whose images lie 9.8 Å apart. There, at one mean-value k-point, away from Γ, VASP relaxed 20 defect structures with PBEsol, and then, with r²SCAN, the best at each charge that the defect held. A relaxation stops, often at its first step in the second functional, once it is predicted to gain under 4 meV more in the first or 8 meV in the second, and that gain is counted. One that runs out of steps may have up to 50 meV left. The size correction (after Kumagai and Oba) uses a static permittivity of 15 to 30 by axis.", "Each charge's spin was chosen at a k-point that splits degenerate levels, and in PBEsol unless another came close there, so a higher one may be the true one. Only the nearest neighbours are listed, so longer bonds may be left out.", "The remaining notes are on the crystal's structure and ground state.", "r²SCAN puts Cu's and Ag's filled d levels too high, so such a compound's gap is typically 0.6 to 1.1 eV too narrow, and can close."], "caution": "Some of these results are doubtful; see the notes after them.", "structure": {"cell": {"a": 3.718, "c": 6.434}, "sites": [["Ag", "1a", 0, 0, 0], ["Sc", "1b", 0, 0, 0.5], ["S", "2d", "1/3", "2/3", 0.2739]], "relaxed_in": "r²SCAN", "starting_structure": "a calculated one from the Open Quantum Materials Database"}, "values": {"host_band_gap_eV": 2.21, "stable_charges": [1, 0, -1], "further_charges_may_be_stable": true, "transition_levels": [{"charges": "+1/0", "above_valence_band_eV": 1.98, "below_conduction_band_eV": 0.23}, {"charges": "0/-1", "above_valence_band_eV": 2.2, "below_conduction_band_eV": 0.01}]}, "ground_state": {"method": "r²SCAN", "program": "our DFT code", "energy_above_hull_meV_per_atom": 0, "magnetic_order": "none"}, "notes_on_the_results": {"notes": ["VASP then ran DD-RSH-CAM on five of the defect's structures and on the perfect cell, with the atoms held. Those are the states that were stable in r²SCAN or might become so, with any other spin that lay lowest in PBEsol but that neither of the two could hold, and the hybrid hasn't tested any other charge. The valence-band top is the perfect cell's highest level, moved by DD-RSH-CAM's own step from its k-point to the true top, and the gap of 2.2 eV is DD-RSH-CAM's by our DFT code. The step from the perfect cell's highest filled level to the valence-band top is 0.38 eV, by two DD-RSH-CAM runs in our DFT code on r²SCAN's structures: the perfect supercell at its one k-point, and the crystal's own cell on a k-mesh. Having only one k-point shifts that level, usually downwards through the exact exchange, and counting the step from it cancels that error. DD-RSH-CAM's share of exact exchange falls from 100% at short range to 11% at long range, which is the inverse of the crystal's electronic permittivity, and is half way between at 0.4 Å.", "As the Fermi level rises through the gap, the defect's charge goes from +1 to 0, then −1. (+1/0) lies 1.98 eV above the valence-band top and 0.23 eV below the conduction-band bottom. (0/−1) lies 2.20 eV above the valence-band top and 0.01 eV below the conduction-band bottom.", "Counting from the valence-band top, the study from r²SCAN's energies, in HSE06's gap of 1.9 eV, has (+1/0) shallow, about 0.013 eV from the conduction-band bottom by a hydrogen-like model.", "At a charge of +1, it has 6 S at 2.58 Å, where Sc had 6 S at 2.59 Å. At a charge of 0, with one unpaired electron and 58% of the atoms' spin on one Zr, it has 6 S at 2.58 to 2.61 Å, where Sc had 6 S at 2.59 Å. At a charge of −1, with two unpaired electrons and 50% of the atoms' spin on one Zr, it has 6 S at 2.64 Å, where Sc had 6 S at 2.59 Å.", "Where Zr has a partly filled d or f shell, its levels are less sure, since its structures and spins come from semilocal functionals, and a hybrid too can misplace such a shell. At a charge of −1 the extra electrons spread widely from each of the search's usual starting structures that settled in PBEsol, whose conduction band lies too low. So four distorted starting structures were relaxed again at a k-point where that band lies 0.09 eV higher. None gave a settled structure with those electrons localised in the gap. A DX centre isn't ruled out.", "The charge 0 is stable by only 0.11 eV, which is within this method's error, so it may not be stable at all. The level (0/−1) lies so near the conduction-band bottom that the charge −1 may not be stable.", "Another form of this crystal is 4 meV per atom lower, so this one may be unstable to a distortion that this supercell can't hold."]}, "run_times": {"this_property": ["Our DFT code, r²SCAN DFPT permittivity and Born charges with their ground state (4 atoms, 243 k-points, further k-points of its own for the field's response): 34 s on 4 vCPUs (AMD EPYC).", "Our DFT code, RPA@r²SCAN dielectric matrix at one q-point with its ground state (4 atoms, 9 k-points, 691 empty bands, 150 eV screening cutoff): 3 s on 4 vCPUs (AMD EPYC).", "Our DFT code, DD-RSH-CAM single point (4 atoms, 243 k-points): 15 s on 16 vCPUs (Intel Xeon).", "Our DFT code, DD-RSH-CAM's screened stand-in single point with band energies (4 atoms, 243 k-points, bands at 3 k-points): 32 s on 16 vCPUs (Intel Xeon).", "Our DFT code, r²SCAN single point (4 atoms, 144 k-points): 7 s on 4 vCPUs (Intel Xeon).", "Our DFT code, HSE06 single point with band energies (4 atoms, 243 k-points, bands at 3 k-points): 30 s on 16 vCPUs (Intel Xeon).", "Our DFT code, r²SCAN single point with band energies (4 atoms, 288 k-points, bands at 4 k-points): 8 s on 4 vCPUs (Intel Xeon).", "Our DFT code, r²SCAN DFPT Γ-point phonons, permittivity and Born charges with their ground state (4 atoms, 243 k-points, further k-points of its own for the field's response): 41 s on 4 vCPUs (AMD EPYC).", "Our DFT code, r²SCAN DFPT Γ-point phonons with their ground state (4 atoms, 972 k-points): 13 s on 16 vCPUs (AMD EPYC).", "pydefect, finite-size charge corrections, 28 runs: 2 to 3 s each on 4 vCPUs, summing to 60 s.", "Our DFT code, DD-RSH-CAM single point of the perfect supercell for the step to the valence-band top (48 atoms, 1 k-point): 45 s on 16 vCPUs (Intel Xeon).", "Our DFT code, DD-RSH-CAM single point with band edges for the step to the valence-band top (4 atoms, 256 k-points): 17 s on 16 vCPUs (Intel Xeon).", "Its runs, timed or not, include those on the perfect crystal, and the semilocal search for the defect's structures."]}}